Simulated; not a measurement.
{"formula": "KNaPrTaO5", "space_group": "P4/nmm", "property": "band gap under pressure", "method": {"name": "r²SCAN, from cells of slightly less and more volume with the shape and atoms relaxed, at 0 K", "program": "our DFT code", "known_error": "In our tests of r²SCAN on nine mostly stiff crystals without moments, the gap's dE/d ln V was on average 1.0 eV from the measured one and its dE/dP 7 meV per GPa, though a soft crystal's error per GPa can be many times that; none of those tests used our PAW files with 4f in the core."}, "notes": ["With 4f held in the core, the band edges are those of the other electrons, and the real crystal may have a 4f level between them.", "The slopes leave out spin–orbit coupling, which can change them.", "The remaining notes are on the crystal's structure and ground state.", "Pr is calculated as trivalent, with its 4f electrons held in the core, so their moment and levels are left out. Its PAW file is pslibrary's, regenerated with an added f projector that was set by agreement with VASP.", "Pr's filled 4f level can really lie above the anions' bands, and narrow the gap greatly.", "The gap in r²SCAN is usually too narrow, unless a real 4f level lies inside it.", "The ground state's values with spin–orbit coupling are our DFT code's without it, plus the changes that VASP finds in r²SCAN, since our DFT code can't add it with our PAW files that hold 4f electrons in the core."], "caution": "Some of these results are doubtful; see the notes after them.", "structure": {"origin_choice": 2, "cell": {"a": 5.771, "c": 8.261}, "sites": [["K", "2a", 0.75, 0.25, 0], ["Na", "2c", 0.25, 0.25, 0.2406], ["Pr", "2b", 0.75, 0.25, 0.5], ["Ta", "2c", 0.25, 0.25, 0.7447], ["O", "2c", 0.25, 0.25, 0.9672], ["O", "8j", 0.0209, 0.0209, 0.6745]], "relaxed_in": "r²SCAN", "starting_structure": "a calculated one from the Materials Project"}, "values": {"gap_slope_with_pressure_meV_per_GPa": 7.3, "gap_slope_with_log_volume_eV": -0.59, "least_direct_gap_slope_with_log_volume_eV": -0.6, "hydrostatic_bulk_modulus_GPa": 80.3}, "ground_state": {"method": "r²SCAN", "program": "our DFT code", "energy_above_hull_meV_per_atom": 0, "band_gap_eV": 3.86, "band_gap_with_spin_orbit_eV": 3.86, "magnetic_order_without_4f_moments": "none"}, "notes_on_the_results": {"notes": ["With 2% less and more volume (steps of 0.02 in ln V), and the shape and atoms relaxed, the pressure changes by +1.69 and −1.52 GPa, which is a bulk modulus of 80.3 GPa. Each 1% of volume changes a by 0.25% and c by 0.49%.", "The r²SCAN gap changes by +10 meV when squeezed and by −14 meV when stretched, so dE/d ln V is −0.59 eV and dE/dP is 7.3 meV per GPa.", "The gap stays direct, so the least direct gap has nearly the same slope.", "A slope of under 1 eV in the volume is within the method's error, so even its sign is unsure."]}, "run_times": {"this_property": ["Our DFT code, r²SCAN relaxation in a fixed cell, 5 runs (18 atoms, 150 k-points): from 11 s (3 steps) to 22 s (5 steps) on 16 vCPUs (AMD EPYC), summing to 77 s.", "Our DFT code, r²SCAN single point with band energies, 3 runs (18 atoms, 36 k-points, bands at 16 k-points): 15 to 17 s each on 4 vCPUs (AMD EPYC), summing to 48 s.", "Together these used 24 vCPU-minutes."]}}